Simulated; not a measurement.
{"material": "amorphous Si₈₂Mg₁₈ oxide", "family": "silicate glasses and oxynitrides", "design": {"base": "Si", "second": "Mg", "second_percent": 18, "third": null, "third_percent": 0, "fourth": null, "fourth_percent": 0, "nitrogen": 0}, "nominal_atomic_percent": {"Mg": 6.38, "O": 64.54, "Si": 29.08}, "method": "One cell of this glass, which learned potentials quenched from the melt and DFT then relaxed. One cell's values scatter about the glass's. Springs kept the hot anions from pairing. So fast a quench leaves more disorder than a real glass has, and the composition may really crystallise or unmix. VASP then calculated the cells in r²SCAN+rVV10 at one k-point, without spin. A learned potential proposes how the ions follow a strain or a field, and directions in which it slides are pinned. That can leave one cell's modulus a fifth too high. The moduli are Voigt's averages, an upper bound. Neighbours are counted within 1.32 times the cation's usual distance to its three nearest anions, and their means are over the cations. The mean bond length averages each kind of bond's median. The formation energy is from the elements' crystals and molecules, with no correction. The electrons' responses are plain r²SCAN's. The spectrum is of independent electrons on a finer mesh, with the empty bands raised by HSE06's shift. Tauc's line is fitted where α is 30,000 to 200,000 per cm, and no gap is given where it ends well below the cells' lowest transitions. The index is at 633 nm, from ε∞ in a finite field, with that spectrum's dispersion.", "check_against_measurements": {"summary": "Against measurements on dense films and bulk glasses of oxides and oxynitrides, this method's mean error, and its root-mean-square error in a change, were: density 1% low and 5% (45 cases); Young's modulus 18% low and 21% (29 cases); index 1% high and 3% (34 cases); dielectric constant κ 3% low and 37% (76 cases); Tauc gap 13% low and 23% (31 cases, and 1 with no value). Over amorphous materials of all sorts, they were 1% high and 2% for 50 bond lengths, and 1% high and 13% for 53 coordination numbers. No formation energy or thermal conductivity was compared.", "properties": {"density": {"bar": "met", "least_change_taken_as_resolved": "12%"}, "Young's modulus": {"bar": "missed, with an error in a change of 21% (23% among films), against a bar of 11% and 64% for predicting no change", "least_change_taken_as_resolved": "26%"}, "refractive index": {"bar": "missed, with an error in a change of 4.1% among films, against a bar of 3.5% and 19% for predicting no change", "least_change_taken_as_resolved": "7%"}, "dielectric constant κ": {"bar": "missed, with an error in a change of 37% (45% among films), against a bar of 15% and 90% for predicting no change", "least_change_taken_as_resolved": "57%"}, "Tauc gap": {"bar": "missed, with an error in a change of 23%, against a bar of 9% and 39% for predicting no change", "least_change_taken_as_resolved": "26%"}, "mean bond length": {"bar": "missed, with an error in a change of 2.7% among films, against a bar of 2% and 22% for predicting no change", "least_change_taken_as_resolved": "4%"}, "mean coordination number": {"bar": "missed, with an error in a change of 13% (15% among films), against a bar of 10% and 69% for predicting no change", "least_change_taken_as_resolved": "17%"}}}, "atoms_in_the_cell": {"Mg": 6, "O": 64, "Si": 29}, "density_g_per_cm3": 2.333, "youngs_modulus_gpa": 61.175, "mean_coordination": 4.086, "mean_bond_length_angstrom": 1.702, "formation_energy_ev_per_atom": -2.962, "static_dielectric_constant": 5.012, "refractive_index": 1.494, "tauc_gap_ev": 6.565, "bulk_modulus_gpa": 31.799, "shear_modulus_gpa": 25.935, "electronic_dielectric_constant": 2.207, "hse06_gap_between_levels_at_gamma_ev": 5.822, "failures": [], "structure_from_the_learned_potential": {"cubic_cell_side_angstrom": 11.265, "positions_angstrom": {"Mg": [[8.267, 10.563, 11.16], [7.726, 4.459, 1.392], [8.116, 7.243, 10.267], [2.2, 3.523, 4.415], [9.902, 5.356, 4.979], [9.172, 6.761, 7.729]], "O": [[8.604, 5.557, 9.298], [10.689, 2.472, 1.648], [2.828, 5.511, 3.41], [10.608, 0.905, 8.508], [4.157, 0.443, 7.355], [5.439, 9.748, 8.866], [2.906, 2.355, 5.738], [4.436, 0.712, 9.92], [4.987, 8.565, 1.247], [7.486, 0.923, 10.772], [8.297, 3.525, 10.93], [1.585, 0.429, 7.003], [3.554, 5.31, 7.979], [8.068, 6.305, 0.949], [0.956, 8.6, 10.109], [5.738, 7.372, 10.261], [10.376, 5.386, 6.954], [9.597, 0.116, 1.246], [10.342, 3.418, 9.294], [2.362, 7.685, 8.038], [7.429, 7.909, 8.441], [9.109, 9.838, 4.383], [2.407, 9.891, 2.98], [10.474, 11.203, 6.083], [6.369, 2.677, 4.427], [1.487, 5.161, 1.25], [0.518, 4.275, 5.124], [0.269, 9.516, 1.507], [10.405, 0.744, 3.584], [7.002, 8.095, 2.802], [10.248, 10.163, 10.496], [1.354, 3.887, 7.665], [8.284, 2.116, 2.622], [8.365, 1.165, 5.056], [2.842, 10.113, 8.983], [3.892, 6.25, 0.953], [6.191, 4.387, 2.4], [4.017, 0.592, 2.446], [5.936, 2.892, 9.922], [0.811, 0.566, 0.43], [3.343, 8.075, 10.497], [3.361, 3.097, 9.322], [0.225, 8.672, 3.983], [4.961, 4.912, 4.754], [8.229, 2.232, 8.584], [8.091, 8.753, 0.429], [9.515, 7.264, 5.204], [1.125, 3.079, 11.067], [1.853, 7.564, 2.126], [5.055, 9.823, 3.55], [8.744, 3.922, 4.44], [4.647, 7.309, 3.585], [4.045, 3.103, 3.192], [3.305, 11.152, 5.007], [3.27, 6.688, 5.759], [1.972, 2.234, 2.176], [10.568, 5.085, 11.119], [4.087, 2.471, 0.542], [1.761, 5.213, 9.863], [0.023, 9.758, 8.031], [4.943, 7.493, 7.63], [10.344, 2.794, 6.801], [9.496, 7.852, 2.614], [9.837, 7.856, 9.232]], "Si": [[2.372, 8.623, 9.363], [3.526, 6.792, 7.355], [5.904, 8.165, 8.744], [7.978, 2.552, 4.253], [2.986, 0.876, 6.268], [4.25, 10.881, 8.74], [8.161, 7.739, 1.699], [0.854, 2.079, 1.002], [0.108, 11.243, 7.398], [9.683, 1.392, 2.296], [3.98, 6.143, 4.428], [9.432, 4.483, 10.097], [2.56, 6.153, 1.901], [1.179, 8.906, 2.703], [7.454, 2.305, 10.04], [0.075, 4.118, 6.684], [3.609, 2.073, 2.019], [9.548, 0.075, 4.814], [4.532, 7.515, 0.113], [3.69, 10.695, 3.537], [4.45, 2.297, 10.216], [9.854, 8.388, 4.126], [5.482, 3.796, 3.664], [10.966, 10.676, 0.605], [9.829, 2.297, 8.246], [5.45, 8.46, 2.8], [0.879, 4.686, 11.1], [10.838, 9.037, 9.403], [2.503, 4.323, 8.697]]}}, "structure_relaxed_by_dft": {"cubic_cell_side_angstrom": 11.219, "positions_angstrom": {"Mg": [[8.21, 10.507, 11.118], [7.702, 4.401, 1.405], [8.085, 7.196, 10.212], [2.189, 3.51, 4.378], [9.869, 5.343, 4.943], [9.121, 6.745, 7.664]], "O": [[8.547, 5.523, 9.236], [10.616, 2.473, 1.618], [2.819, 5.477, 3.399], [10.571, 0.892, 8.477], [4.162, 0.463, 7.345], [5.443, 9.727, 8.862], [2.913, 2.382, 5.73], [4.415, 0.718, 9.916], [4.967, 8.536, 1.239], [7.445, 0.92, 10.738], [8.268, 3.502, 10.892], [1.592, 0.437, 6.974], [3.543, 5.297, 7.928], [8.032, 6.243, 0.942], [0.956, 8.572, 10.11], [5.749, 7.337, 10.217], [10.325, 5.352, 6.914], [9.537, 0.106, 1.249], [10.298, 3.404, 9.248], [2.312, 7.657, 8.004], [7.412, 7.88, 8.37], [9.07, 9.801, 4.324], [2.407, 9.858, 2.984], [10.44, 11.117, 6.058], [6.326, 2.659, 4.44], [1.48, 5.133, 1.243], [0.506, 4.253, 5.07], [0.253, 9.471, 1.518], [10.371, 0.766, 3.574], [6.99, 8.041, 2.795], [10.187, 10.116, 10.449], [1.341, 3.859, 7.618], [8.218, 2.1, 2.612], [8.328, 1.154, 5.049], [2.839, 10.077, 8.959], [3.902, 6.199, 0.946], [6.157, 4.368, 2.404], [4.005, 0.599, 2.421], [5.91, 2.905, 9.876], [0.797, 0.559, 0.425], [3.35, 8.01, 10.431], [3.337, 3.085, 9.274], [0.236, 8.624, 3.985], [4.945, 4.909, 4.764], [8.185, 2.214, 8.536], [8.076, 8.695, 0.429], [9.463, 7.25, 5.222], [1.117, 3.066, 11.0], [1.87, 7.537, 2.109], [5.066, 9.803, 3.537], [8.702, 3.913, 4.404], [4.622, 7.289, 3.566], [4.012, 3.097, 3.202], [3.319, 11.132, 4.993], [3.23, 6.693, 5.727], [1.948, 2.232, 2.169], [10.517, 5.077, 11.07], [4.065, 2.508, 0.546], [1.749, 5.212, 9.806], [0.052, 9.701, 8.01], [4.9, 7.499, 7.606], [10.296, 2.761, 6.751], [9.478, 7.764, 2.616], [9.806, 7.796, 9.195]], "Si": [[2.358, 8.589, 9.333], [3.491, 6.785, 7.321], [5.894, 8.146, 8.704], [7.933, 2.537, 4.246], [2.997, 0.899, 6.255], [4.247, 10.85, 8.728], [8.145, 7.674, 1.692], [0.836, 2.076, 0.987], [0.125, 11.185, 7.371], [9.625, 1.39, 2.285], [3.958, 6.13, 4.416], [9.384, 4.467, 10.05], [2.563, 6.117, 1.889], [1.185, 8.867, 2.699], [7.42, 2.3, 9.997], [0.069, 4.088, 6.633], [3.587, 2.081, 2.014], [9.515, 0.071, 4.794], [4.535, 7.47, 0.109], [3.693, 10.666, 3.526], [4.429, 2.31, 10.18], [9.82, 8.347, 4.116], [5.451, 3.785, 3.676], [10.906, 10.623, 0.605], [9.786, 2.28, 8.203], [5.443, 8.433, 2.79], [0.872, 4.674, 11.041], [10.797, 8.985, 9.376], [2.488, 4.311, 8.644]]}}, "run_times": ["melt and quench on the learned potential PET-MAD-S 1.6 (with VASP's single points, to correct its pressure), 6 runs (99 to 101 atoms): 4,649 to 6,732 s each on 4 vCPUs (AMD EPYC).", "r²SCAN+rVV10 relaxation in VASP, 6 runs (99 to 101 atoms): 241 to 576 s each on 16 vCPUs (AMD EPYC, Intel Xeon).", "r²SCAN response to a field in VASP, 4 runs (99 to 101 atoms): 659 to 1,936 s each on 16 vCPUs (AMD EPYC, Intel Xeon).", "r²SCAN response to a field in VASP (again, by damped steps, as the Born charges had missed their sum rule), 3 runs (99 to 101 atoms): 1,239 to 2,144 s each on 16 vCPUs (AMD EPYC).", "r²SCAN+rVV10 force constants in VASP, 4 runs (99 to 101 atoms): 492 to 741 s each on 16 vCPUs (AMD EPYC).", "r²SCAN+rVV10 elastic constants in VASP, 6 runs (99 to 101 atoms): 661 to 1,291 s each on 16 vCPUs (AMD EPYC, Intel Xeon).", "HSE06 levels in VASP, 4 runs (99 to 101 atoms): 116 to 152 s each on 16 vCPUs (AMD EPYC).", "r²SCAN optical spectrum in VASP, 4 runs (99 to 101 atoms): 326 to 688 s each on 16 vCPUs (AMD EPYC, Intel Xeon)."]}